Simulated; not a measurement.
{"formula": "Sr2LaGaO5", "space_group": "Fmmm", "property": "refractive index and optical absorption", "method": {"name": "r²SCAN by independent particles, moved to HSE06's gap, without excitons, local fields, phonons or spin–orbit coupling", "program": "dft", "known_error": "In our tests on 54 crystals with direct gaps over 1.2 eV, it missed the refractive index measured below the gap by 3% on average, while Abbe numbers were about a quarter too high, and absorption near the edge was often only half the measured."}, "notes": ["r²SCAN misplaces the f levels of La, so the transitions from or to them are unreliable.", "Coordinates of k are in the reciprocal axes of the conventional cell.", "The remaining notes are on the crystal's structure and ground state.", "The gap in r²SCAN is typically 20 to 30% too narrow, by our tests."], "structure": {"cell": {"a": 9.583, "b": 9.702, "c": 11.353}, "sites": [["Sr", "8f", 0.25, 0.25, 0.25], ["Sr", "8g", 0.1734, 0, 0], ["La", "8h", 0, 0.3208, 0], ["Ga", "8i", 0, 0, 0.2486], ["O", "8e", 0.25, 0.25, 0], ["O", "16m", 0, 0.1474, 0.1463], ["O", "16n", 0.1429, 0, 0.356]], "relaxed_in": "r²SCAN", "starting_structure": "a calculated one from the Materials Project"}, "values": {"refractive_index_at_long_wavelengths": 1.92, "electronic_permittivity": 3.67, "refractive_index_at_589_nm": 1.95, "refractive_index_at_589_nm_by_polarisation": {"along a": 1.96, "along b": 1.95, "along c": 1.94}, "birefringence_at_long_wavelengths": 0.017, "birefringence_at_589_nm": 0.02, "abbe_number": 41, "onset_of_direct_absorption_at_1_per_μm_eV": 5.3, "onset_above_band_gap_eV": 0.31, "onset_of_direct_absorption_at_10_per_μm_eV": 6.19, "direct_absorption_at_589_nm_per_μm": 0, "efficiency_of_an_ideal_solar_cell_0.5_μm_thick_by_direct_absorption_percent": 0.0}, "ground_state": {"method": "r²SCAN", "program": "dft", "energy_above_hull_meV_per_atom": 4, "magnetic_order": "none"}, "notes_on_the_results": {"notes": ["Every transition is moved up by 1.00 eV, which makes the least direct gap 5.06 eV, as in HSE06. The band gap in HSE06 is 4.99 eV, and without phonons nothing is absorbed between the two.", "The transition across r²SCAN's least direct gap, at the zone-boundary point k = (0, 0, 1), is weak: its Kane energy 2|p|²/m is 0.06 eV, as a mean over polarisations (0.18 along a, 0.00 along b and 0.00 along c). The first transition at that point whose mean Kane energy is 1 eV or more lies 2.37 eV higher.", "Some polarisation reaches 1 per μm at 5.15 eV, and at 5.65 eV all of them do, a spread of 0.50 eV. By axis, it is first reached at 5.15 eV along a, 5.27 eV along b and 5.65 eV along c. In between, the strongest absorption falls back to 1.3 per μm, at 5.28 eV.", "Up to 12 eV, the mean ε₂, smoothed, has a peak of 5.7 at 9.0 eV.", "The onsets share the error of HSE06's gap. In our tests on crystals other than halides to which it gave 4 to 6 eV, HSE06 missed 14 measured band gaps by 0.4 eV on average, nearly always too narrow, and 28 edges of absorption by as much, either way."]}, "run_times": {"this_property": ["HSE06 single point with band energies (18 atoms, 3×3×3 k-mesh, bands at 4 k-points): 13 s on 16 vCPUs (AMD EPYC).", "r²SCAN single point with independent-particle optics, 2 runs (18 atoms, 4×4×4 k-mesh): 26 s (1 k-point for the optics, 76 empty bands) and 4.7 min (100 empty bands) on 4 vCPUs (AMD EPYC).", "Together these used 24 vCPU-minutes."]}}